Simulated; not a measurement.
{"material": "amorphous Si₃₈Al₂₇Ca₁₉B₁₆ oxynitride with 38% N", "nominal_atomic_percent": {"Al": 11.54, "B": 6.84, "Ca": 8.12, "N": 21.76, "O": 35.51, "Si": 16.24}, "how_its_cells_were_made": "The learned potential PET-MAD-S 1.6 cooled 6 melts of about 100 atoms (starting temperature 4000 to 4400 K) at 110 to 120 K/ps, with its pressure corrected to DFT's, to 45% of their starting temperature, and then to 300 K in a few ps. VASP, in r²SCAN+rVV10 without spin, then relaxed each glass's atoms and volume at 0 K. Springs kept the hot anions from pairing. So fast a quench leaves more disorder than a real glass has, and the composition may really crystallise or unmix.", "caution": "Some of these results are doubtful; see the notes after them.", "cell": "Number 6 of 6. One cell's values scatter about the glass's.", "atoms_in_the_cell": {"Al": 11, "B": 7, "Ca": 8, "N": 22, "O": 36, "Si": 17}, "structure": {"method": "A learned potential's quench, last relaxed in r²SCAN+rVV10 by our DFT code.", "cubic_cell_side_angstrom": 10.759, "positions_angstrom": {"Al": [[2.29, 10.05, 8.22], [7.57, 1.2, 3.03], [1.25, 1.45, 7.64], [1.43, 1.26, 5.16], [7.26, 9.23, 4.23], [4.06, 5.59, 8.17], [10.65, 7.15, 3.25], [9.14, 2.34, 8.72], [3.62, 7.84, 9.79], [5.36, 1.15, 1.18], [5.59, 5.15, 1.61]], "B": [[7.76, 4.78, 1.3], [2.09, 8.57, 3.64], [6.05, 6.88, 4.69], [2.03, 0.78, 2.89], [6.58, 5.0, 9.54], [8.64, 6.36, 8.45], [6.7, 0.72, 8.68]], "Ca": [[8.04, 7.37, 0.66], [4.35, 2.43, 7.51], [10.18, 10.09, 2.34], [0.46, 7.59, 10.5], [1.21, 1.47, 10.73], [10.38, 9.56, 6.23], [2.42, 4.61, 2.15], [5.59, 9.09, 7.39]], "N": [[4.67, 6.4, 4.68], [3.32, 8.61, 3.04], [2.05, 0.03, 1.7], [6.24, 1.09, 7.44], [7.71, 1.69, 4.88], [6.88, 5.17, 0.2], [1.74, 2.6, 6.39], [2.89, 1.17, 3.92], [10.05, 3.32, 4.35], [2.88, 6.27, 9.35], [7.83, 1.2, 9.4], [9.78, 10.6, 0.05], [5.24, 4.42, 9.19], [7.43, 5.47, 8.4], [6.22, 7.86, 3.62], [0.81, 5.32, 0.15], [0.56, 3.12, 1.63], [0.84, 8.52, 4.06], [3.28, 4.82, 6.69], [4.78, 10.15, 1.04], [3.92, 3.8, 4.03], [7.04, 6.53, 5.68]], "O": [[4.8, 1.97, 10.5], [5.0, 1.7, 5.4], [7.15, 1.1, 1.18], [9.13, 4.78, 1.31], [9.18, 6.86, 9.57], [7.98, 10.23, 3.06], [9.2, 6.75, 7.18], [1.12, 4.43, 8.29], [9.56, 6.22, 4.53], [9.89, 3.24, 10.04], [5.87, 10.42, 9.25], [9.15, 1.69, 2.42], [10.33, 1.0, 5.63], [0.72, 5.57, 3.31], [5.7, 4.4, 6.24], [9.14, 9.69, 8.06], [4.38, 4.01, 1.16], [9.07, 2.86, 7.04], [0.67, 5.12, 5.89], [2.77, 3.57, 9.97], [10.56, 1.14, 8.61], [9.99, 7.79, 1.79], [5.36, 8.0, 10.17], [0.8, 9.5, 9.02], [2.5, 0.96, 8.79], [5.45, 1.69, 2.86], [5.26, 6.71, 7.55], [6.34, 10.13, 5.42], [7.38, 9.53, 0.22], [3.54, 8.91, 8.36], [1.65, 10.68, 6.61], [7.07, 4.77, 2.5], [8.69, 8.51, 5.11], [0.66, 1.12, 3.39], [2.67, 8.52, 0.36], [4.5, 6.48, 1.93]], "Si": [[4.31, 4.81, 5.3], [8.13, 0.31, 0.07], [10.63, 4.89, 4.54], [1.7, 4.23, 6.78], [4.29, 2.15, 4.0], [9.2, 2.22, 5.55], [3.23, 9.59, 1.48], [6.42, 5.66, 7.01], [1.85, 4.97, 9.66], [10.1, 10.31, 9.15], [6.45, 1.0, 5.81], [10.44, 4.13, 0.54], [5.78, 9.5, 10.6], [10.45, 2.45, 2.88], [4.59, 7.41, 3.25], [8.63, 7.0, 5.69], [4.38, 3.51, 10.38]]}}, "density": {"method": "The volume that VASP's r²SCAN+rVV10 gave after the learned potential's quench.", "known_error": "It was 4% from the measured density (root mean square) in 45 oxide glasses and dense films.", "g_per_cm3": 2.74}, "thermal_conductivity": {"method": "Calculated by the harmonic theory of Allen and Feldman, in r²SCAN+rVV10 without spin, by our plane-wave PAW DFT code. That relaxed the cell's atoms again at its volume, to 0.003 eV/Å, and found its force constants by perturbation theory, at 500 eV and Γ. They were interpolated to 4×4×4 wavevectors, with the long-ranged forces of the Born charges. A mode's diffusivity sums its couplings to the others by the heat flux, and we gave that sum's delta function a Gaussian's standard deviation of 1.5 meV, which is four spacings of the lower half of the modes. The modes have Bose–Einstein statistics, and the structure is frozen at every temperature. Anharmonicity, the long free paths of sound waves, any electrons' heat and a film's interfaces are left out.", "known_error": "It usually reads low, and it failed its check on films. For about 55 bulk oxide glasses at room temperature, it gave a median 0.8 of the measured value, and 0.65 to 1.1 for eight in ten. About a quarter of those were measured as diffusivities, which we multiplied by our own heat capacities. For 19 oxide and nitride films the median was 0.8 too, but that range was 0.5 to 1.6, and it predicted the changes between one laboratory's films no better than assuming none. In–Zn and In–Ga–Zn oxides read 0.45 to 0.75, and no oxide of Hf or Zr could be checked. Other temperatures are nearly unchecked, and the cold values can be much lower still, as Si₃N₄'s was at 100 K.", "at_300_k_w_per_m_k": 0.98, "along_x_y_and_z_at_300_k_w_per_m_k": [1.02, 0.835, 1.08], "by_temperature_w_per_m_k": {"100 K": 0.44, "150 K": 0.646, "200 K": 0.794, "250 K": 0.901, "300 K": 0.98, "400 K": 1.08, "500 K": 1.15, "600 K": 1.19}}, "dielectric_response": {"method": "Perturbation theory in r²SCAN+rVV10 by our DFT code, on a shifted 2×2×2 mesh, with the ions' part from the harmonic modes at Γ. One soft mode can dominate that part in a cell.", "known_error": "These weren't themselves checked against measurements. In 356 oxide cells both constants were a median 2% above those of a method in VASP, whose static constant erred by about 25% against measured oxides. That one was 1.6 to 1.8 times too high for five of nine films with much La or Zr, and only 0.4 to 0.6 of the four highest measured constants, those of Nb₂O₅, SrTa₂O₆, LaLuO₃ and a bismuth borate.", "electronic_dielectric_constant": 3.05, "static_dielectric_constant": 7.95, "mean_born_charges_e": {"Al": 2.66, "B": 1.91, "Ca": 2.4, "N": -2.16, "O": -1.87, "Si": 3.12}}, "notes_on_the_results": {"caution": ["In this cell, as last relaxed in r²SCAN+rVV10 by our DFT code, boron has only two neighbours within 2 Å at 1 of 7 sites. The learned potential's fast quench often leaves such atoms, which a real glass needn't have. In r²SCAN+rVV10, cells with them typically have a harmonic mode at 1,800 to 2,100 cm⁻¹, which cells without them lack."]}, "run_times": ["r²SCAN+rVV10 relaxation, perturbation theory with a field and Allen–Feldman sums in our DFT code (101 atoms): 352 s on 16 vCPUs (AMD EPYC)."]}